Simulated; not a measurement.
{"formula": "PtTeSe4", "space_group": "C2/m", "property": "point defect", "of": {"defect": "interstitial Se"}, "method": {"name": "HSE06 supercell at one k-point, with the atoms held where r²SCAN+rVV10 left them after a search in PBEsol, and corrected for its size", "program": "VASP 6.6.1, with our DFT code for the band gap and the permittivities, and pydefect 0.10.1 for the correction"}, "notes": ["Charges from 0 to −2 were calculated, in a supercell of 48 atoms whose images lie 10.1 Å apart. There, at one mean-value k-point, away from Γ, VASP relaxed nine defect structures with PBEsol, and then, with r²SCAN+rVV10, the best at each charge that the defect held. A relaxation stops, often at its first step in the second functional, once it is predicted to gain under 4 meV more in the first or 8 meV in the second, and that gain is counted. One that runs out of steps may have up to 50 meV left. The size correction (after Kumagai and Oba) uses a static permittivity of 13 to 63 by axis, from our DFT code's perturbation theory with r²SCAN. That functional gives this crystal a direct gap of only 0.40 eV, so the permittivity is a rough one, from a coarse k-mesh that avoids the points of high symmetry.", "Only its likeliest places were calculated, so a lower one may have been missed. Only the nearest neighbours are listed, so longer bonds may be left out.", "The remaining notes are on the crystal's structure and ground state.", "Without spin–orbit coupling, a narrow gap in r²SCAN+rVV10 of a compound of Sb, Te, Hg or Tl can be too wide as well as too narrow."], "caution": "Some of these results are doubtful; see the notes after them.", "structure": {"cell": {"a": 12.075, "b": 3.797, "c": 6.588, "beta": 101.02}, "sites": [["Pt", "2a", 0, 0, 0], ["Te", "2d", 0, 0.5, 0.5], ["Se", "4i", 0.1329, 0, 0.3474], ["Se", "4i", 0.3791, 0, 0.0923]], "relaxed_in": "r²SCAN+rVV10", "starting_structure": "a calculated one from the Open Quantum Materials Database"}, "values": {"host_band_gap_eV": 0.43, "stable_charges": null, "transition_levels": [{"charges": "0/-2", "above_valence_band_eV": null, "below_conduction_band_eV": null}]}, "ground_state": {"method": "r²SCAN+rVV10", "program": "our DFT code", "energy_above_hull_meV_per_atom": 63, "magnetic_order": "none"}, "notes_on_the_results": {"notes": ["VASP then ran HSE06 on two of the defect's structures and on the perfect cell, with the atoms held. Those are the states that were stable in r²SCAN or might become so, and the hybrid hasn't tested any other charge. The valence-band top is the perfect cell's highest level, moved by r²SCAN's step from its k-point to the true top, and the gap of 0.4 eV is HSE06's by our DFT code. These values leave out spin–orbit coupling, which widens the ground state's gap by 0.02 eV.", "As the Fermi level rises through the gap, the defect's charge seems to go from 0 to −2. (0/−2) isn't settled: at a charge of −1, not every starting structure settled in the search for a distortion that traps its hole. Whatever that state's energy, the charges 0 and −2 cross 0.18 eV above the valence-band top and 0.25 eV below the conduction-band bottom. The charge of 0 may not be stable at all, since the state at a charge of −1 may lie lower. No positive state was found to be stable in the gap.", "Counting from the valence-band top, the study from r²SCAN+rVV10's energies, in the same gap, has (0/−2) unsettled at 0.10 eV.", "At a charge of −2, it has 6 Se at 2.53 to 2.92 Å. At a charge of 0, it has 6 Se at 2.57 to 2.93 Å.", "At a charge of 0 at least one starting structure didn't settle, or rearranged the whole cell, and is left out. No run was made at a positive charge, since the search stops where PBEsol shows no level of the defect's own for more holes, so such a state isn't ruled out. Not every starting structure settled in the search for a distortion that traps a hole at a charge of −2, so a lower state at a charge of −1 may have been missed.", "The remaining notes are on the crystal's structure and ground state.", "The crystal's relaxation began in space group P-1 with 6 atoms in the primitive cell, and ended within 0.03 Å of the higher symmetry of space group C2/m."], "on_the_method": {"known_error": "This sort of defect wasn't checked systematically, but donors' levels deeper than 0.1 eV were 0.3 eV from measured ones on average, and anion vacancies' 0.5 eV."}}, "run_times": {"this_property": ["Our DFT code, r²SCAN single point, 2 runs (6 atoms): 6 s (72 k-points) and 15 s (288 k-points) on 4 vCPUs (AMD EPYC).", "Our DFT code, r²SCAN single point with band energies (6 atoms, 160 k-points, bands at 390 k-points): 10 s on 16 vCPUs (AMD EPYC).", "Our DFT code, r²SCAN single point with band energies, 2 runs (6 atoms, 160 k-points): 14 s (bands at 91 k-points) and 14 s (bands at 90 k-points) on 4 vCPUs (AMD EPYC).", "Our DFT code, HSE06 single point with band energies, 3 runs (6 atoms, 112 k-points): from 3.0 min (bands at 9 k-points) to 4.0 min (bands at 14 k-points) on 16 vCPUs (AMD EPYC), summing to 10 min.", "Our DFT code, HSE06 single point (6 atoms, 112 k-points): 87 s on 16 vCPUs (AMD EPYC).", "Our DFT code, r²SCAN single point with band energies (6 atoms, 128 k-points, bands at 4 k-points): 10 s on 4 vCPUs (AMD EPYC).", "Our DFT code, r²SCAN DFPT permittivity and Born charges with their ground state (6 atoms, 72 k-points): 91 s on 16 vCPUs (AMD EPYC).", "Our DFT code, r²SCAN DFPT Γ-point phonons with their ground state (6 atoms, 72 k-points): 4.5 min on 16 vCPUs (AMD EPYC).", "pydefect, finite-size charge corrections, 6 runs: 2 s each on 4 vCPUs, summing to 12 s.", "Its runs, timed or not, include those on the perfect crystal, and the semilocal search for the defect's structures."]}}